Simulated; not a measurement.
{"formula": "Rb2NbI2Cl4", "space_group": "Fmmm", "property": "Bader charges", "method": {"name": "r²SCAN+rVV10, with Bader's analysis of the density", "program": "our DFT code", "known_error": "In our tests on over 100 crystals, our DFT code's and VASP's mean charges of an element differed by 0.01 e in the median, and by about 0.3 e at most, in perchlorates, where our DFT code's match a calculation with all the electrons."}, "notes": ["Sites are numbered by element in the order of the structure's list, and are given only where an element's atoms differ by 0.05 e or more.", "A Bader charge is not an oxidation state: in a salt it's usually smaller, and in an alloy it also counts how the atoms share the space.", "Our own script averages the atoms' charges, and gives any maximum of the density on a bond between two like atoms of a non-metal or metalloid to those atoms.", "The values leave out spin–orbit coupling.", "The remaining notes are on the crystal's structure and ground state.", "Without a U, the gap in r²SCAN+rVV10 of a compound with moments on an open d shell can be several times too narrow.", "r²SCAN+rVV10 can choose the wrong magnetic order, or give one to a crystal that really has none."], "structure": {"cell": {"a": 10.074, "b": 10.865, "c": 10.748}, "sites": [["Rb", "8f", 0.25, 0.25, 0.25], ["Nb", "4a", 0, 0, 0], ["I", "8i", 0, 0, 0.2632], ["Cl", "8g", 0.2354, 0, 0], ["Cl", "8h", 0, 0.2255, 0]], "relaxed_in": "r²SCAN+rVV10", "starting_structure": "a calculated one, made by putting other elements into a structure from the Materials Project or the Crystallography Open Database and relaxing it with the learned potential PET-OMat"}, "values": {"mean_charges_e": {"Rb": 0.87, "Nb": 2.04, "I": -0.55, "Cl": -0.67}, "charges_of_unlike_sites_e": {"Cl1": -0.64, "Cl2": -0.7}, "mean_basin_volumes_Å3": {"Rb": 29.3, "Nb": 13.0, "I": 45.9, "Cl": 32.6}}, "ground_state": {"method": "r²SCAN+rVV10", "program": "our DFT code", "energy_above_hull_meV_per_atom": 17, "magnetic_order": "antiferromagnetic"}, "run_times": {"this_property": ["Our DFT code, r²SCAN+rVV10 single point with Bader charges (18 atoms, 64 k-points, spin-polarised): 39 s on 16 vCPUs (Intel Xeon)."]}}